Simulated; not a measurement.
{"material": "amorphous SiO₂/largely crystalline HfO₂ with an oxide layer of Pb", "family": "dipole layers between amorphous silica and largely crystalline hafnia", "design": {"dopant": "Pb", "codopant": null, "share": 50}, "added_cations_1e14_per_cm2": {"Pb": 7.26}, "method": "Learned potentials made this structure. NEP89 quenched the two films, and PET-MAD relaxed them, and then, with every mass set to 25 u, melted the middle of the stack at 5000 K, held it at 3200 K for 4.5 ps, cooled it to 1400 K in 9 ps and then to 100 K, and relaxed it. r²SCAN at 500 eV (PAW, Γ point, dipole correction) then relaxed it for up to 12 steps, towards 0.12 eV/Å. Atoms tagged 0 stayed where the potentials put them, and those tagged 2 moved as one body. The undoped stacks' and crystalline oxides' values were calculated beforehand in the DFT code, with the same PAW files. A threshold shift is the vacuum step of a blank, which is the same stack with a layer of HfO₂, less this stack's.", "check_against_measurements": "This method missed its check: for six elements, differences between mean shifts were 0.32 V off, where 0.25 was allowed and predicting no change gives 0.44. That supports a large change's direction, and not its size. The other quantities are unchecked. No measured shift was compared for Pb.", "limits": "There is no silicon channel, gate metal or fixed charge, and the layer was put at the interface by hand. The potentials have no explicit long-range electrostatics. PET-MAD's energies favour large dipoles more than r²SCAN's do, so it probably exaggerates differences between layers. The slab's free faces can set its gap. The melt's height is fixed by an assumed volume for each oxide, which the added thickness mostly repeats.", "note": "This is one small glass. Its step scatters from glass to glass by 0.6 to 1.2 V, depending on the layer, so only the mean of many is a prediction. A state's shares are as the DFT code divides it among the atoms, and another division would give other shares.", "zero_of_the_shifts": "The blank only adds HfO₂ to HfO₂, which should shift nothing, yet its vacuum step lies 0.26 ± 0.05 V from that of the stack with no layer, for an unknown cause. So the zero of these shifts is unsure by about that much, and those from the blank were mostly more negative than the measured ones.", "threshold_shift_of_all_cells_V": {"mean": -0.876, "standard_error": 0.071, "cells": 128, "mean_from_the_stack_with_no_layer": -0.611}, "r2SCAN": {"vacuum_step_hafnia_less_silica_eV": -0.957, "slab_gap_eV": 3.271, "highest_filled_state_shares": {"O": 0.73, "Si": 0.0, "Hf": 0.03, "Pb": 0.24}, "lowest_empty_state_shares": {"O": 0.34, "Si": 0.0, "Hf": 0.05, "Pb": 0.61}, "threshold_shift_V": -0.703, "largest_force_left_eV_per_angstrom": 0.152, "dopants": {"Pb": {"effective_coordination_number": 3.72, "oxygen_bond_angstrom": 2.356, "share_of_its_oxygens_on_Si": 0.04, "share_of_its_oxygens_on_Hf": 1.0}}, "Si_O_Si_bridges": 48, "oxygens_on_one_Si": 1, "O_O_bonds": 0}, "structure_from_the_learned_potentials": {"cell_angstrom": [10.5, 10.5, 30.0], "elements": "O O O O O O Si O O O O Si O Si O O O O O O Si Si O O O Si O O Si Si O O Si O O O Si Si O O O Si O Si O Si O O O O O Si Si Si O O Si Si O Si O Si O Si O O O Si O O O Si O Hf Hf O O Hf O Hf Hf O O Hf O O Hf O O O O O Hf Hf Hf O O O O O O Hf O Hf O O O Hf O Hf O Hf Hf Hf O O Hf O O O O O O Hf O O O O O O O O Hf O O O Hf Hf O O Hf Hf O O O O Pb Pb O O Pb O Pb O Pb O Pb Pb Pb O", "tags": "0111001010010010101010111001010000101100101101000110011100100100110111011222112211222222211111112221222212221112211111212111122211211221212221111111111111111111", "positions_angstrom": [[5.513, 0.102, 5.706], [9.66, 8.825, 11.355], [0.011, 6.421, 12.342], [6.298, 7.136, 10.425], [1.048, 9.253, 6.469], [4.401, 6.578, 8.594], [4.324, 3.572, 9.856], [0.268, 1.223, 5.664], [5.793, 1.119, 12.699], [9.171, 1.807, 7.651], [7.974, 6.078, 5.536], [4.489, 2.174, 12.732], [6.774, 4.021, 6.515], [9.333, 6.546, 8.278], [8.216, 0.34, 12.171], [2.059, 8.61, 8.783], [9.371, 6.649, 9.91], [5.366, 3.629, 8.596], [4.538, 3.902, 13.01], [2.837, 3.448, 9.156], [5.119, 7.688, 9.489], [8.251, 4.642, 6.315], [4.385, 5.006, 10.682], [8.015, 6.965, 12.277], [5.806, 5.027, 16.558], [6.03, 10.327, 8.72], [4.247, 4.987, 6.552], [6.404, 0.137, 10.255], [10.263, 1.562, 8.803], [2.518, 8.805, 10.297], [8.074, 7.434, 7.723], [4.642, 2.486, 6.297], [9.298, 1.867, 6.03], [9.106, 3.44, 5.593], [0.391, 0.443, 12.453], [2.879, 0.58, 6.204], [6.639, 0.03, 11.863], [1.504, 6.191, 11.712], [4.71, 0.629, 8.179], [7.489, 8.835, 5.609], [4.557, 2.236, 14.576], [4.408, 0.924, 6.589], [1.754, 7.668, 11.125], [1.837, 0.986, 11.857], [7.22, 0.104, 7.666], [4.284, 5.31, 12.264], [5.75, 8.758, 8.482], [9.016, 5.047, 7.704], [2.831, 7.26, 6.648], [1.541, 2.415, 11.204], [2.26, 10.299, 10.828], [1.318, 0.357, 6.585], [1.547, 7.996, 7.375], [1.479, 3.516, 10.038], [2.788, 5.86, 12.663], [1.346, 5.015, 10.622], [7.268, 7.373, 6.29], [4.265, 6.544, 6.972], [6.309, 8.995, 12.368], [5.257, 3.793, 6.984], [1.049, 0.831, 8.122], [6.481, 7.412, 12.005], [5.643, 7.14, 6.33], [7.098, 10.354, 6.054], [4.515, 2.437, 11.002], [4.091, 8.472, 10.466], [0.276, 7.023, 7.658], [9.641, 10.44, 11.504], [5.399, 6.426, 12.76], [0.174, 3.083, 9.213], [8.124, 0.929, 5.392], [9.39, 7.222, 11.438], [1.595, 2.104, 19.664], [0.46, 1.826, 24.177], [0.461, 7.081, 24.175], [5.713, 2.979, 24.599], [2.751, 4.4, 16.486], [7.434, 6.277, 17.258], [9.214, 8.23, 24.6], [9.211, 9.666, 23.071], [0.452, 0.658, 20.43], [9.226, 1.737, 20.256], [2.206, 8.228, 24.601], [7.46, 7.082, 24.18], [7.46, 0.576, 22.59], [3.96, 0.576, 22.588], [2.211, 4.415, 23.078], [5.711, 8.23, 24.608], [9.211, 5.788, 24.549], [5.816, 9.937, 20.894], [5.752, 4.621, 20.998], [5.888, 7.685, 17.246], [9.292, 8.441, 19.272], [2.289, 8.739, 18.945], [7.508, 0.61, 20.421], [9.212, 7.573, 17.343], [7.464, 3.303, 22.784], [3.961, 5.828, 22.593], [0.464, 5.819, 22.596], [7.545, 9.76, 18.921], [0.462, 3.293, 22.786], [3.96, 7.078, 24.18], [5.708, 0.538, 24.545], [2.21, 9.663, 23.07], [4.004, 4.362, 18.965], [0.46, 8.543, 22.777], [2.213, 5.786, 24.55], [5.712, 4.419, 23.074], [8.805, 5.117, 16.197], [5.679, 3.32, 18.114], [0.976, 2.529, 16.862], [5.71, 9.667, 23.076], [9.214, 4.417, 23.077], [5.782, 8.578, 19.164], [9.252, 9.801, 20.936], [0.332, 9.98, 18.76], [2.214, 3.49, 18.284], [6.428, 2.042, 19.506], [2.209, 2.975, 24.606], [9.17, 4.557, 20.823], [3.961, 3.301, 22.789], [6.644, 2.39, 16.675], [2.197, 4.979, 20.94], [4.088, 5.728, 20.461], [7.242, 4.806, 18.713], [9.21, 0.536, 24.544], [3.962, 8.55, 22.791], [0.46, 0.569, 22.592], [9.757, 0.672, 10.058], [3.964, 2.249, 17.541], [7.46, 5.829, 22.596], [3.061, 1.301, 12.869], [2.625, 2.698, 15.36], [9.211, 2.978, 24.603], [5.709, 5.788, 24.548], [2.572, 0.69, 15.702], [7.461, 1.832, 24.173], [0.333, 5.779, 20.476], [7.46, 8.55, 22.789], [2.209, 0.534, 24.542], [3.96, 1.828, 24.174], [7.414, 5.868, 20.538], [2.118, 9.876, 20.812], [0.741, 7.469, 19.449], [7.523, 7.274, 19.062], [0.618, 4.807, 18.642], [4.013, 1.062, 20.285], [3.96, 6.528, 16.527], [9.188, 7.049, 20.757], [5.635, 7.128, 20.583], [9.151, 3.255, 18.636], [1.967, 8.588, 17.007], [6.512, 3.632, 14.873], [3.523, 7.121, 19.041], [0.298, 6.241, 16.571], [4.135, 9.736, 18.7], [9.892, 2.996, 15.223], [4.761, 0.446, 16.278], [0.711, 10.245, 16.307], [1.217, 3.299, 14.17]]}, "structure_after_r2SCAN": {"cell_angstrom": [10.5, 10.5, 30.0], "elements": "O O O O O O Si O O O O Si O Si O O O O O O Si Si O O O Si O O Si Si O O Si O O O Si Si O O O Si O Si O Si O O O O O Si Si Si O O Si Si O Si O Si O Si O O O Si O O O Si O Hf Hf O O Hf O Hf Hf O O Hf O O Hf O O O O O Hf Hf Hf O O O O O O Hf O Hf O O O Hf O Hf O Hf Hf Hf O O Hf O O O O O O Hf O O O O O O O O Hf O O O Hf Hf O O Hf Hf O O O O Pb Pb O O Pb O Pb O Pb O Pb Pb Pb O", "tags": "0111001010010010101010111001010000101100101101000110011100100100110111011222112211222222211111112221222212221112211111212111122211211221212221111111111111111111", "positions_angstrom": [[5.513, 0.102, 5.706], [9.716, 8.777, 11.299], [0.058, 6.403, 12.32], [6.31, 7.088, 10.399], [1.048, 9.253, 6.469], [4.401, 6.578, 8.594], [4.325, 3.544, 9.858], [0.268, 1.223, 5.664], [5.842, 1.056, 12.564], [9.171, 1.807, 7.651], [7.974, 6.078, 5.536], [4.548, 2.121, 12.71], [6.774, 4.021, 6.515], [9.333, 6.546, 8.278], [8.258, 0.24, 12.178], [2.059, 8.61, 8.783], [9.375, 6.607, 9.901], [5.366, 3.629, 8.596], [4.623, 3.807, 13.028], [2.837, 3.448, 9.156], [5.136, 7.68, 9.486], [8.251, 4.642, 6.315], [4.408, 4.953, 10.705], [8.047, 6.924, 12.256], [6.469, 3.39, 16.805], [6.03, 10.327, 8.72], [4.247, 4.987, 6.552], [6.486, 0.095, 10.223], [10.263, 1.562, 8.803], [2.549, 8.799, 10.293], [8.074, 7.434, 7.723], [4.642, 2.486, 6.297], [9.298, 1.867, 6.03], [9.106, 3.44, 5.593], [0.41, 0.403, 12.423], [2.879, 0.58, 6.204], [6.691, -0.065, 11.817], [1.555, 6.167, 11.705], [4.71, 0.629, 8.179], [7.489, 8.835, 5.609], [4.71, 1.937, 14.467], [4.408, 0.924, 6.589], [1.842, 7.646, 11.148], [1.848, 0.972, 11.844], [7.22, 0.104, 7.666], [4.326, 5.212, 12.301], [5.75, 8.758, 8.482], [9.016, 5.047, 7.704], [2.831, 7.26, 6.648], [1.57, 2.433, 11.246], [2.278, 10.305, 10.797], [1.318, 0.357, 6.585], [1.547, 7.996, 7.375], [1.49, 3.511, 10.047], [2.802, 5.739, 12.667], [1.357, 5.021, 10.587], [7.268, 7.373, 6.29], [4.265, 6.544, 6.972], [6.33, 8.921, 12.33], [5.257, 3.793, 6.984], [1.049, 0.831, 8.122], [6.501, 7.333, 11.984], [5.643, 7.14, 6.33], [7.098, 10.354, 6.054], [4.478, 2.379, 10.98], [4.126, 8.495, 10.452], [0.276, 7.023, 7.658], [9.674, 10.385, 11.473], [5.42, 6.367, 12.742], [0.18, 3.067, 9.238], [8.124, 0.929, 5.392], [9.423, 7.179, 11.426], [2.307, 0.356, 19.928], [1.213, 0.036, 24.342], [1.214, 5.291, 24.341], [6.466, 1.189, 24.764], [3.32, 2.772, 16.761], [8.137, 4.611, 17.467], [9.967, 6.441, 24.765], [9.964, 7.876, 23.237], [1.171, -1.113, 20.631], [9.964, -0.006, 20.49], [2.958, 6.439, 24.767], [8.213, 5.292, 24.346], [8.213, -1.213, 22.756], [4.712, -1.213, 22.754], [2.963, 2.625, 23.244], [6.464, 6.44, 24.773], [9.964, 3.998, 24.714], [6.594, 8.174, 21.076], [6.487, 2.849, 21.152], [6.618, 6.017, 17.436], [10.047, 6.696, 19.396], [3.031, 7.113, 19.118], [8.257, -1.156, 20.565], [9.904, 5.798, 17.512], [8.217, 1.513, 22.949], [4.713, 4.038, 22.759], [1.216, 4.03, 22.761], [8.304, 8.012, 19.077], [1.215, 1.504, 22.952], [4.713, 5.289, 24.345], [6.46, -1.251, 24.711], [2.962, 7.874, 23.236], [4.753, 2.697, 19.073], [1.213, 6.754, 22.942], [2.966, 3.997, 24.715], [6.465, 2.63, 23.24], [9.464, 3.387, 16.366], [6.346, 1.593, 18.23], [1.727, 0.718, 17.088], [6.463, 7.877, 23.242], [9.967, 2.627, 23.243], [6.493, 6.828, 19.393], [9.976, 8.03, 21.106], [1.048, 8.23, 18.959], [2.923, 1.678, 18.486], [7.232, 0.284, 19.534], [2.961, 1.186, 24.772], [9.92, 2.802, 20.986], [4.714, 1.512, 22.955], [6.866, 0.699, 16.551], [2.957, 3.233, 21.08], [4.843, 3.987, 20.622], [7.969, 3.067, 18.87], [9.962, -1.254, 24.709], [4.714, 6.76, 22.956], [1.213, -1.22, 22.758], [9.757, 0.651, 10.043], [4.581, 0.431, 17.991], [8.212, 4.039, 22.761], [3.072, 1.242, 12.889], [2.924, 1.422, 15.325], [9.964, 1.188, 24.769], [6.462, 3.998, 24.714], [3.264, -0.587, 15.385], [8.214, 0.043, 24.338], [1.105, 4.048, 20.609], [8.212, 6.761, 22.955], [2.962, -1.256, 24.708], [4.712, 0.039, 24.34], [8.156, 4.108, 20.707], [2.875, 8.132, 20.973], [1.552, 5.711, 19.514], [8.23, 5.55, 19.276], [1.267, 3.012, 18.828], [4.785, -0.606, 20.479], [4.684, 4.858, 16.785], [9.972, 5.292, 20.87], [6.39, 5.365, 20.811], [9.871, 1.525, 18.921], [3.02, 7.478, 17.166], [6.881, 2.168, 14.922], [4.344, 5.503, 19.229], [1.004, 4.395, 16.656], [4.918, 8.101, 18.972], [10.043, 1.357, 15.555], [5.086, -1.326, 16.601], [1.51, 8.882, 16.389], [1.254, 2.292, 14.734]]}, "run_times": ["melt and quench of 2 cells with the learned potential PET-MAD, 64 runs (160 atoms): 1,930 to 5,071 s each on 4 vCPUs (AMD EPYC, Intel Xeon).", "r²SCAN relaxation, 128 runs (160 atoms): 90 to 915 s each on 16 vCPUs (AMD EPYC, Intel Xeon).", "HSE06 single point, 4 runs (160 atoms): 415 to 471 s each on 16 vCPUs (AMD EPYC)."]}